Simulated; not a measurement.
{"formula": "Ba3Ga3TaSi2O14", "space_group": "P321", "property": "effective masses", "method": {"name": "r²SCAN without spin–orbit coupling or phonons, as the bare bands' conductivity masses, averaged over each edge's carriers at 300 K", "program": "The DFT code and BoltzTraP2 26.3.1", "known_error": "We have no test on bands as narrow as its holes', whose masses depend strongly on the functional, and whose real carriers often hop as small polarons, while in our tests the electrons' masses of 12 semiconductors were 8% off HSE06's."}, "notes": ["A carrier's mass is the harmonic mean over directions.", "The distance to the next band is the least at one k-point, among the states within 0.1 eV of the edge.", "The remaining notes are on the crystal's structure and ground state.", "In a wide-gap oxide of Ti, V, Nb, Ta, Mo or W, the gap in r²SCAN is typically 0 to 15% below the measured edge of absorption, by our tests."], "structure": {"cell": {"a": 8.538, "c": 5.195}, "sites": [["Ba", "3e", 0.4311, 0, 0], ["Ga", "3f", 0.7441, 0, 0.5], ["Ta", "1a", 0, 0, 0], ["Si", "2d", "1/3", "2/3", 0.4808], ["O", "2d", "1/3", "2/3", 0.7878], ["O", "6g", 0.1074, 0.2171, 0.7741], ["O", "6g", 0.176, 0.7014, 0.3553]], "relaxed_in": "r²SCAN", "starting_structure": "a measured one from the Crystallography Open Database"}, "values": {"electron_mass_mₑ": 0.7, "electron_masses_by_direction_mₑ": {"in the ab plane": 1.1, "along c": 0.41}, "electron_density_of_states_mass_mₑ": 0.72, "effective_density_of_conduction_states_at_300_K_per_cm3": 1.5e+19, "conduction_bottom_at": "Γ", "distance_to_the_next_conduction_band_eV": 0.81, "hole_mass_mₑ": 5.4, "hole_masses_by_direction_mₑ": {"in the ab plane": 18, "along c": 2.3}, "hole_density_of_states_mass_mₑ": 8.1, "effective_density_of_valence_states_at_300_K_per_cm3": 5.8e+20, "valence_top_at": "K", "distance_to_the_next_valence_band_eV": 0.04}, "ground_state": {"method": "r²SCAN", "program": "dft", "energy_above_hull_meV_per_atom": 0, "magnetic_order": "none"}, "run_times": {"this_property": ["r²SCAN single point with band energies, 5 runs (23 atoms, 36 k-points): from 12 s (bands at 31 k-points) to 67 s (bands at 320 k-points) on 16 vCPUs (AMD EPYC), summing to 3.1 min.", "BoltzTraP2, band interpolation and Boltzmann transport (23 atoms, 9 bands, 252 irreducible k-points): 6 s on 4 vCPUs (AMD EPYC).", "Together these used 51 vCPU-minutes."]}}